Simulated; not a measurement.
{"step": "Zr(CH3O)(MeCp)(CH3)* → Zr(CH3O)(MeCp)* + CH3*", "abbreviations": {"MeCp": "methylcyclopentadienyl, C6H7"}, "face": "D0₂₃-ZrAl₃(110)", "about": "Part of a network of reactions for the thermal atomic layer deposition of ZrAl3 on itself. The slab was cut from the crystal at rev-vdW-DF2's lattice (a = 4.007, c = 17.296 Å), and is 8.6 Å thick, with its lowest 57% of atoms held and Al outermost. In rev-vdW-DF2 it had the lowest surface energy of 26 endings of 5 low-index faces that aren't polar, each in its smallest cell, at chemical potentials midway between those of the film's equilibria with its two neighbouring solids. In rev-vdW-DF2's tests of this slab with Cl, CO and an adatom, a finer k-mesh than the energies' moved an energy of adsorption by up to 0.03 eV (1.9%), a wider cell (where the site was the same) by 0.01 eV (0.7%), and more held layers by 0.05 eV (3.6%), where the percentages are of those energies' mean size. The film is taken to be this form of the crystal, though it may grow in another, or be amorphous.", "method": "Plane-wave PAW DFT in our DFT code. rev-vdW-DF2 made the structures and vibrations, from starts that learned potentials proposed, and r²SCAN+rVV10, optB88-vdW and RPBE are single points on those structures. optB88-vdW is close kin to rev-vdW-DF2, so their agreement shows little, and RPBE has no dispersion, so it binds large fragments too weakly. A star marks what is adsorbed. Each fragment is alone in its cell on a clean face, where a film that grows is crowded and rough. Energies are electronic, with no zero-point energy unless they say so. The slab is Al110Zr30, with its lowest 80 atoms held, in a cell of 2.45 nm² by 27.5 Å, with a dipole correction. Its k-mesh is 2×2 shifted for structures and 2×2 shifted for energies, which are extrapolated from a Gaussian smearing of 0.2 eV. Each energy had a search for lower electronic states. rev-vdW-DF2's also tested for a magnet, and the other methods have spin only where it found one. Wavenumbers are with the slab held still, so by the reduced mass the stretch of a bond to one of its atoms is too low, by up to about half where that atom is much the lighter. Reactants and products are each at their lowest found, and apart, from runs that aren't among those timed here. Atoms count as bonded within 1.22 times the sum of their covalent radii plus 0.1 Å, and hollows of different stacking aren't told apart.", "search": "The learned potential PET-MAD began 18 scans and 40 guesses with the bonds half made, and refined the lowest, which it also tried at 24 other places. Another learned potential climbed from 32 copies of the lowest tops. DFT tried 3 of the lowest paths, and a lower one may exist. Moves between sites and conformers are taken to be faster than the step. One calculator jumped between all these structures, which is the likely cause of any warning on its trajectory's energy.", "known_errors": ["Against 15 barriers of small molecules on Ru, Rh, Ir and NiAl, derived from measurements (three are those of functionals that match molecular beams, one of them RPBE), the mean absolute error was 0.41 eV (46% of the mean size) in rev-vdW-DF2, 0.50 (55%) in r²SCAN+rVV10, 0.35 (39%) in optB88-vdW and 0.16 (18%) in RPBE. On average rev-vdW-DF2 put the 7 from the gas 0.56 eV (77%) too low, the 5 splittings on the surface 0.29 eV (31%) too low and the 3 recombinations 0.28 eV (22%) too high. In rev-vdW-DF2, 29 differences between them of over 0.2 eV (0.87 on average) were 58% off, and 86% had the right sign. So rev-vdW-DF2 missed our pass mark (0.2 eV and 25%, with differences under 50% off and 85% right in sign). RPBE met it. Trends between faces are barely tested. No measured case had a halogen, a precursor or a large ligand, or was on Mo or a silicide.", "In all 26 whole reactions that were checked against tabulated enthalpies (of metal halides, carbonyls and RuO₄), all four methods put the way from the gaseous precursor to the film too far uphill, by a mean 1.6 to 1.9 eV a molecule (47% to 57% of the mean size). Their spread doesn't show this error, and how it's shared among the steps is unknown.", "A random 162 steps were searched again on PET-MAD alone, about three times as hard and from another seed. In rev-vdW-DF2 its top was over 0.1 eV lower (about 14% of a typical barrier) in 24, and that much higher in 11. Only 10 of the lower ones were converged saddles that lead to the products, and those were at most 0.5 eV lower.", "As a test of the program alone, VASP made r²SCAN+rVV10 single points on the same structures for 1099 steps of smaller fragments without spin. Its barriers differed from our DFT code's by a mean 0.004 eV (0.6% of their mean size), and by at most 0.03."], "outcome": "The top is a saddle that was converged on DFT's forces, with a negative curvature along its mode. DFT relaxations from its two sides gave the structures before and after it. Those could stop at 0.05 eV/Å, so either may be a shelf and no true minimum.", "top_above_the_reactants_eV": {"rev-vdW-DF2": 0.3, "r²SCAN+rVV10": 0.36, "optB88-vdW": 0.28, "RPBE": 0.27, "range": "0.09 eV, 30% of their mean size (0.08 eV without RPBE)"}, "reaction_energy_eV": {"rev-vdW-DF2": -0.27, "r²SCAN+rVV10": -0.2, "optB88-vdW": -0.29, "RPBE": -0.48, "range": "0.28 eV, 90% of their mean size (0.09 eV without RPBE)", "signs": "agree"}, "rates": {"about": "By transition-state theory, at kT/h over the highest in free energy of the top and the two sides, with no tunnelling, diffusion or count of equivalent paths. Where two fragments meet, a constant is per site, and is to be multiplied by both coverages. The adsorbate's atoms vibrate harmonically on a rigid slab, with imaginary modes and those under 50 cm⁻¹ raised to that, which understates the entropy of what is loosely bound.", "°C": [200, 300, 400], "forward": {"rev-vdW-DF2_zero_point_change_to_the_top_eV": -0.01, "rev-vdW-DF2_prefactor_over_the_top_at_300_°C_per_s": "2.0e+13", "log10_rate_constant_per_s": {"rev-vdW-DF2": [10.3, 10.8, 11.2], "r²SCAN+rVV10": [9.5, 10.2, 10.7], "optB88-vdW": [10.4, 10.9, 11.3], "RPBE": [10.5, 11.0, 11.4], "range": [1.0, 0.8, 0.7], "range_without_RPBE": [0.9, 0.7, 0.6]}}, "backward": {"rev-vdW-DF2_zero_point_change_to_the_top_eV": 0.0, "rev-vdW-DF2_prefactor_over_the_top_at_300_°C_per_s": "1.6e+12", "log10_rate_constant_per_s": {"rev-vdW-DF2": [6.2, 7.2, 8.0], "r²SCAN+rVV10": [6.2, 7.2, 8.0], "optB88-vdW": [6.1, 7.2, 7.9], "RPBE": [4.3, 5.6, 6.6], "range": [1.9, 1.6, 1.4], "range_without_RPBE": [0.1, 0.0, 0.1]}}}, "in_rev-vdW-DF2": {"apart": {"Zr(CH3O)(MeCp)(CH3)*": "Zr to 5 Al; C to 1 Al; O to 1 Al", "Zr(CH3O)(MeCp)*": "Zr to 5 Al; O to 1 Al", "CH3*": "C to 1 Al"}, "along_the_path": {"before": {"eV_against_the_top_on_the_structures_mesh": -0.02, "parting_Zr1–C2_Å": 2.74, "bonded": "Zr to 5 Al; C to 1 Al; O to 1 Al"}, "top": {"eV_against_the_top_on_the_structures_mesh": 0.0, "parting_Zr1–C2_Å": 3.07, "bonded": "Zr to 5 Al; C to 1 Al; O to 1 Al"}, "after": {"eV_against_the_top_on_the_structures_mesh": -0.1, "parting_Zr1–C2_Å": 3.73, "bonded": "Zr to 5 Al; C to 1 Al; O to 1 Al"}}, "at_the_top": {"bonds_to_the_slab_Å": {"Zr1–Al(s)": [2.86, 2.98, 3.02, 3.04, 3.1], "C2–Al(s)": [2.04], "O23–Al(s)": [1.86]}, "own_bonds_Å": {"Zr1–C10": 2.59, "C6–C10": 1.5, "Zr1–C11": 2.54, "C10–C11": 1.43, "Zr1–C13": 2.5, "C11–C13": 1.43, "Zr1–C15": 2.5, "C13–C15": 1.42, "Zr1–C17": 2.53, "C10–C17": 1.42, "C15–C17": 1.42, "Zr1–O23": 2.17, "C19–O23": 1.43}, "bader_charge_e": -0.61, "bader_charges_e": {"Zr1": 1.49, "C2": -0.69, "C6": 0.03, "C10": -0.11, "C11": -0.21, "C13": -0.17, "C15": -0.15, "C17": -0.16, "C19": 0.48, "O23": -1.36}, "work_function_eV": {"clean": 4.21, "with_it": 3.77}, "largest_move_of_a_slab_atom_Å": 0.29, "wavenumbers_cm-1": "47i 42 46 59 64 82 91 96 114 147 173 179 189 203 272 290 306 317 332 337 408 426 588 590 594 623 625 760 792 827 836 876 920 962 1006 1009 1012 1033 1054 1126 1149 1152 1210 1225 1336 1361 1374 1381 1386 1391 1420 1427 1436 1439 1440 1470 2910 2916 2918 2973 2984 2985 2991 3005 3032 3079 3118 3135 3148", "structure_Å": "Zr1 0.00 0.00 1.47; C2 -0.54 -2.94 2.15; H3 -1.49 -3.50 2.07; H4 0.23 -3.61 2.57; H5 -0.72 -2.14 2.88; C6 0.89 3.30 2.95; H7 -0.15 3.66 2.93; H8 1.39 3.75 3.83; H9 1.40 3.69 2.06; C10 0.98 1.81 3.04; C11 2.06 1.00 2.59; H12 2.96 1.38 2.10; C13 1.88 -0.33 3.09; H14 2.55 -1.17 2.93; C15 0.68 -0.33 3.85; H16 0.28 -1.18 4.40; C17 0.12 0.97 3.80; H18 -0.80 1.29 4.29; C19 -2.93 -0.40 2.96; H20 -3.89 -0.91 2.75; H21 -2.44 -0.89 3.80; H22 -3.14 0.65 3.22; O23 -2.10 -0.45 1.80; Al(s) -0.28 -0.12 -1.37; Al(s) 0.05 -2.70 0.21; Al(s) -2.60 -0.99 0.09; Al(s) 2.13 1.12 -0.34; Al(s) -0.28 2.53 -0.21"}}, "notes": ["Whatever has over nine atoms other than H is in a wider cell than the rest. Each energy is taken against its own cell's clean slab."], "run_times": ["a search for a fragment's poses with the learned potential PET-MAD (163 atoms): 1,996 s on 16 vCPUs (AMD EPYC).", "a search for a step's saddles with the learned potential PET-MAD (163 atoms): 3,955 s on 16 vCPUs (Intel Xeon).", "rev-vdW-DF2 search for a saddle and its ends in our DFT code, with the learned potential PET-MAD choosing the steps, 3 runs (163 atoms): 1,009 to 13,196 s each on 16 vCPUs (AMD EPYC, Intel Xeon).", "rev-vdW-DF2 relaxation of a slab in our DFT code (140 atoms): 65 s on 16 vCPUs (AMD EPYC).", "rev-vdW-DF2 single point on a slab in our DFT code, with a search for lower electronic states, 3 runs (140 to 163 atoms): 54 to 577 s each on 16 vCPUs (AMD EPYC, Intel Xeon).", "r²SCAN+rVV10 single point on a slab in our DFT code, with a search for lower electronic states, 2 runs (140 to 163 atoms): 172 to 318 s each on 16 vCPUs (AMD EPYC, Intel Xeon).", "optB88-vdW single point on a slab in our DFT code, with a search for lower electronic states, 2 runs (140 to 163 atoms): 87 to 132 s each on 16 vCPUs (Intel Xeon).", "RPBE single point on a slab in our DFT code, with a search for lower electronic states, 2 runs (140 to 163 atoms): 33 to 78 s each on 16 vCPUs (AMD EPYC, Intel Xeon).", "searches for saddles and their ends with a learned potential, and not DFT (163 atoms): 67 s on one shared H100.", "rev-vdW-DF2 relaxation of a held top in our DFT code, with the learned potential PET-MAD choosing the steps (163 atoms): 540 s on 16 vCPUs (Intel Xeon).", "rev-vdW-DF2 force constants of an adsorbate by finite differences in our DFT code, 4 runs (163 atoms): 1,279 to 4,170 s each on 16 vCPUs (AMD EPYC, Intel Xeon)."]}